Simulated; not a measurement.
{"formula": "ZnTiO3", "space_group": "R-3", "property": "point defect", "of": {"defect": "interstitial H"}, "method": {"name": "DD-RSH-CAM supercell at one k-point, with the atoms relaxed from where r²SCAN left them after a search in PBEsol, and corrected for its size, with r²SCAN's changes of energy in a larger supercell of 190 atoms", "program": "Our DFT code for the hybrid's energies, with VASP 6.6.1 for the search and the defect's orbitals, our DFT code for the band gap and the permittivities, and pydefect 0.10.1 for the correction", "known_error": "Hydrogen's levels were 0.13 eV from measured ones on average in eight semiconductors, though in wide gaps it came out deep where a shallow state is also seen; those tests had no larger supercell and no relaxation in the hybrid. Those checks against measurement, and any on this hybrid's levels in the notes, took its energies from VASP, and weren't repeated with our DFT code's, which are used here."}, "notes": ["Charges from +1 to −1 were calculated, in a supercell of 80 atoms whose images lie 10.1 Å apart. There, at one mean-value k-point, away from Γ, VASP relaxed 15 defect structures with PBEsol, and then, with r²SCAN, the best at each charge that the defect held. A relaxation stops, often at its first step in the second functional, once it is predicted to gain under 4 meV more in the first or 8 meV in the second, and that gain is counted. One that runs out of steps may have up to 50 meV left. The size correction (after Kumagai and Oba) uses a static permittivity of 20 to 26 by axis.", "Only its likeliest places were calculated, so a lower one may have been missed. Only the nearest neighbours are listed, so longer bonds may be left out.", "The remaining notes are on the crystal's structure and ground state.", "In a wide-gap oxide of Ti, V, Nb, Ta, Mo or W, the gap in r²SCAN is typically 0 to 15% below the measured edge of absorption, by our tests."], "caution": "The crystal's structure or ground state is in some doubt; see the notes after the results.", "structure": {"cell": {"a": 5.071, "c": 13.874}, "sites": [["Zn", "6c", 0, 0, 0.1395], ["Ti", "6c", 0, 0, 0.3542], ["O", "18f", 0.0163, 0.3702, 0.9209]], "relaxed_in": "r²SCAN", "starting_structure": "a calculated one from the Materials Project"}, "values": {"host_band_gap_eV": 6.09, "stable_charges": [1, 0, -1], "transition_levels": [{"charges": "+1/0", "above_valence_band_eV": 4.61, "below_conduction_band_eV": 1.49}, {"charges": "0/-1", "above_valence_band_eV": 5.31, "below_conduction_band_eV": 0.78}], "capture_of_a_carrier": {"charge_before": 0, "captures": "hole", "zero_phonon_line_eV": 4.61, "relaxation_energy_eV": 1.17, "mean_phonon_energy_meV": 81, "huang_rhys_factor": 14.4, "classical_barrier_to_nonradiative_capture_eV": 2.54, "emission_peak_if_radiative_eV": 3.44, "emission_width_at_300_K_eV": 0.76}}, "ground_state": {"method": "r²SCAN", "program": "our DFT code", "energy_above_hull_meV_per_atom": 9, "magnetic_order": "none"}, "notes_on_the_results": {"notes": ["VASP then relaxed the perfect cell and four of the defect's structures in DD-RSH-CAM, on the same lattice. The perfect cell's atoms moved by up to 0.03 Å, which gained 0.52 eV, and the defect's structures were given the same moves beforehand. The valence-band top is the perfect cell's highest level, moved by r²SCAN's step from its k-point to the true top. The gap of 6.09 eV is DD-RSH-CAM's by our DFT code on r²SCAN's structure, plus the 0.18 eV by which relaxing widened it at the cell's k-point. DD-RSH-CAM's share of exact exchange falls from 100% at short range to 19% at long range, which is the inverse of the crystal's electronic permittivity, and is half way between at 0.3 Å. Where a band edge is made of d levels whose shell isn't full, DD-RSH-CAM's gap can be far too wide: by 1 to 3 eV in the monoxides from MnO to NiO (Liu et al., 2020, J. Phys.: Condens. Matter 32, 015502). In our tests it is 0.7 eV too wide in TiO₂, whose shell is empty, and in LiCoO₂, whose cobalt has no moment, it is 6.5 eV where HSE06 gives 4.2. Our DFT code then relaxed each of VASP's DD-RSH-CAM supercells further, with its own PAW files, starting from VASP's spins, and sought no other spin. The hybrid's structures, energies and forces, the potentials for its size corrections and the perfect cell's moves, gain and levels are all our DFT code's. VASP's runs give only the shapes and heights of the defect's orbitals, which decide whether a state counts, and the atoms' shares of the spin.", "With r²SCAN, VASP also relaxed the states that are stable or nearly so in a larger supercell, of 190 atoms whose images lie 13.6 Å apart, and corrected them likewise. That changed their energies by +0.02 eV at +1, +0.04 eV at 0 and +0.02 eV at −1. DD-RSH-CAM wasn't run in that cell, and its energies at those charges are given the same changes.", "As the Fermi level rises through the gap, the defect's charge goes from +1 to 0, then −1. (+1/0) lies 4.61 eV above the valence-band top and 1.49 eV below the conduction-band bottom. (0/−1) lies 5.31 eV above the valence-band top and 0.78 eV below the conduction-band bottom.", "Counting from the valence-band top, the study from r²SCAN's energies, in HSE06's gap of 4.8 eV, has (+1/−1) at 3.90 eV. That puts (+1/−1) 0.87 eV below HSE06's conduction-band bottom.", "At a charge of +1, it has 1 O at 0.97 Å. At a charge of 0, with one unpaired electron and 91% of the atoms' spin on one Ti, it has 1 O at 0.96 Å. At a charge of −1, it has 2 Ti at 1.80 Å and 6 O at 2.19 Å.", "At a charge of 0 the defect can capture a hole from the valence-band top, which frees 4.61 eV. The atoms then move, by 1.6 amu^½ Å in mass-weighted distance, and give 1.17 eV to phonons, so the emission peaks at 3.44 eV. Of that relaxation, 0.32 eV is the correction for the cell's size, mostly for the ions' polarisation beyond it. The motion and its forces are only those within the cell. By the forces that set off that motion, the phonons' mean energy is 81 meV, and so the Huang–Rhys factor is 14. That makes the band 0.72 eV wide at half its height in the cold, and 0.76 eV at 300 K. The two states' parabolas cross 2.5 eV up, which is the classical barrier to capture without light. Any error in DD-RSH-CAM's gap passes into these energies. Stiff modes rule the phonons' mean energy, so the Huang–Rhys factor is a lower bound. This hybrid's light wasn't checked against measurement.", "The remaining notes are on the crystal's structure and ground state.", "Only estimates put some other structures of this formula higher, so one may still be lower. They rest partly on a stored DFT result in our DFT code's r²SCAN, and partly on structures that a learned potential relaxed, and DFT didn't."]}, "run_times": {"this_property": ["Our DFT code, r²SCAN DFPT permittivity and Born charges with their ground state (10 atoms, 98 k-points, further k-points of its own for the field's response): 6 s on 16 vCPUs (AMD EPYC).", "Our DFT code, RPA@r²SCAN dielectric matrix at one q-point with its ground state (10 atoms, 9 k-points, 924 empty bands, 150 eV screening cutoff): 10 s on 16 vCPUs (Intel Xeon).", "Our DFT code, DD-RSH-CAM single point (10 atoms, 4×4×4 k-mesh): 13 s on 16 vCPUs (Intel Xeon 6975P-C).", "Our DFT code, DD-RSH-CAM's screened stand-in single point with band energies (10 atoms, 4×4×4 k-mesh, bands at 4 k-points): 28 s on 16 vCPUs (Intel Xeon).", "Our DFT code, r²SCAN single point (10 atoms, 98 k-points): 4 s on 4 vCPUs (AMD EPYC 9R14).", "Our DFT code, HSE06 single point with band energies (10 atoms, 4×4×4 k-mesh, bands at 4 k-points): 33 s on 16 vCPUs (AMD EPYC).", "Our DFT code, r²SCAN single point with band energies (10 atoms, 6×6×6 k-mesh, bands at 4 k-points): 7 s on 4 vCPUs (AMD EPYC).", "Our DFT code, r²SCAN DFPT Γ-point phonons, permittivity and Born charges with their ground state (10 atoms, 98 k-points, further k-points of its own for the field's response): 13 s on 16 vCPUs (AMD EPYC).", "pydefect, finite-size charge corrections, 29 runs: 2 to 4 s each on 4 vCPUs, summing to 78 s.", "pydefect, finite-size charge corrections, 2 runs: 2 s each on 16 vCPUs.", "Our DFT code, DD-RSH-CAM single point of a supercell, 2 runs (1 k-point): 76 s (81 atoms) and 90 s (80 atoms) on 16 vCPUs (Intel Xeon).", "Our DFT code, DD-RSH-CAM further relaxation of a supercell's atoms, 5 runs (1 k-point): from 5.0 min (81 atoms, 3 steps) to 28 min (81 atoms, spin-polarised, 3 steps) on 16 vCPUs (Intel Xeon), summing to 74 min.", "Its runs, timed or not, include those on the perfect crystal, and the semilocal search for the defect's structures."]}}